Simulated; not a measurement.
{"formula": "CaSn2S3", "space_group": "P-3m1", "property": "refractive index and optical absorption", "method": {"name": "r²SCAN by independent particles, moved to HSE06's gap, without excitons, local fields, phonons or spin–orbit coupling", "program": "dft", "known_error": "In our tests on 54 crystals with direct gaps over 1.2 eV, it missed the refractive index measured below the gap by 3% on average, while Abbe numbers were about a quarter too high, and absorption near the edge was often only half the measured."}, "caution": "Some of these results are doubtful; see the notes after them.", "values": {"refractive_index_at_long_wavelengths": 3.29, "electronic_permittivity": 10.8, "refractive_index_at_589_nm": 4.08, "refractive_index_at_589_nm_by_polarisation": {"across c": 4.2, "along c": 3.85}, "birefringence_at_long_wavelengths": 0.015, "birefringence_at_589_nm": 0.349, "abbe_number": null, "onset_of_direct_absorption_at_1_per_μm_eV": 1.48, "onset_above_band_gap_eV": 0.59, "onset_of_direct_absorption_at_10_per_μm_eV": 2.23, "direct_absorption_at_589_nm_per_μm": 7.0, "efficiency_of_an_ideal_solar_cell_0.5_μm_thick_by_direct_absorption_percent": 19.3}, "structure": {"cell": {"a": 4.093, "c": 10.107}, "sites": [["Ca", "1a", 0, 0, 0], ["Sn", "2d", "1/3", "2/3", 0.3322], ["S", "1b", 0, 0, 0.5], ["S", "2d", "1/3", "2/3", 0.8407]], "relaxed_in": "r²SCAN", "starting_structure": "a calculated one from the Open Quantum Materials Database"}, "ground_state": {"method": "r²SCAN", "program": "dft", "energy_above_hull_meV_per_atom": 101, "magnetic_order": "none"}, "notes_on_the_results": {"notes": ["Every transition is moved up by 0.21 eV, which makes the least direct gap 0.89 eV, as in HSE06. That is also its band gap.", "The transition across r²SCAN's least direct gap, at Γ, is weak: its Kane energy 2|p|²/m is 0.69 eV, as a mean over polarisations (0.00 across c and 2.1 along c). The first transition at that point whose mean Kane energy is 1 eV or more lies 1.19 eV higher.", "Direct absorption that is under 1 per μm, but can still matter in a thick piece, begins at the least direct gap of 0.89 eV.", "Some polarisation reaches 1 per μm at 1.05 eV, and at 1.64 eV all of them do, a spread of 0.59 eV. By axis, it is first reached at 1.64 eV across c and 1.05 eV along c.", "Up to 8 eV, the mean ε₂, smoothed by 0.1 eV, has a peak of 23 at 3.3 eV.", "Light of 589 nm lies above the direct gap, so the index there is the real part of a complex one, which we haven't tested and which can change fast with the wavelength. The mean index rises by 0.4511 from 656 to 486 nm, for an Abbe number of 6.8, which doesn't count, since the crystal absorbs at or near those wavelengths.", "Sunlight (AM1.5G) offers 52.1 mA/cm² above the band gap of 0.89 eV, of which a film 500 nm thick on a mirror, with no reflection at its front, absorbs 35.2. With only the radiative loss of a perfect absorber with that gap, a film's efficiency would be 19.3%.", "The onsets share the error of HSE06's gap. In our tests on 27 semiconductors to which it gave under 1 eV, HSE06 missed the measured gap by 0.2 eV on average.", "The remaining notes are on the crystal's structure and ground state.", "Another structure of this formula, one from Alexandria in space group I4/mmm, lies 26 meV per atom below the crystal.", "At its size, the gap in r²SCAN is typically 20 to 40% too narrow, by our tests, and can be under half the real one."]}, "run_times": {"this_property": ["HSE06 single point with band energies (6 atoms, 144 k-points, bands at 3 k-points): 13 s on 16 vCPUs (AMD EPYC).", "r²SCAN single point with independent-particle optics (6 atoms, 243 k-points, 61 bands, k·p interpolation between the k-points): 47 s on 4 vCPUs (Intel Xeon).", "r²SCAN single point with independent-particle optics (6 atoms, 243 k-points, 1 k-point for the optics, 15 empty bands): 11 s on 4 vCPUs (Intel Xeon).", "Together these used 7.3 vCPU-minutes."]}}